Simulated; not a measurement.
{"formula": "C20H16F8I4O4", "space_group": "P-1", "property": "band gap", "method": {"name": "HSE06, without phonons or spin–orbit coupling, but for the values that name the coupling", "program": "dft", "known_error": "In our tests on crystals of molecules or rare-gas atoms, HSE06's gap was 2 to 4.6 eV narrower than our G₀W₀'s and 3.8 narrower than one measured band gap, though 0.3 above one edge of absorption."}, "notes": ["The change that spin–orbit coupling makes to the gap is from HSE06 made self-consistent with it.", "Coordinates of k are in the reciprocal axes of the conventional cell."], "values": {"band_gap_eV": 4.72, "gap_type": "direct", "valence_top_at": "zone-boundary point k = (0, 0, 0.5)", "conduction_bottom_at": "zone-boundary point k = (0, 0, 0.5)", "least_direct_gap_eV": 4.72, "band_gap_with_spin_orbit_eV": 4.66, "gap_type_with_spin_orbit": "indirect, but nearly direct", "least_direct_gap_with_spin_orbit_eV": 4.68}, "structure": {"cell": {"a": 7.275, "b": 8.366, "c": 12.063, "alpha": 94.16, "beta": 104.38, "gamma": 112.35}, "sites": [["C", "2i", 0.029, 0.0947, 0.1051], ["C", "2i", 0.068, 0.0874, 0.9122], ["C", "2i", 0.097, 0.1814, 0.0195], ["C", "2i", 0.1305, 0.3287, 0.4911], ["C", "2i", 0.2173, 0.4539, 0.4148], ["C", "2i", 0.3513, 0.1771, 0.5389], ["C", "2i", 0.3748, 0.8225, 0.9674], ["C", "2i", 0.4099, 0.9111, 0.0775], ["C", "2i", 0.4151, 0.7575, 0.4196], ["C", "2i", 0.4651, 0.91, 0.8882], ["H", "2i", 0.0207, 0.2007, 0.4368], ["H", "2i", 0.0457, 0.3781, 0.5374], ["H", "2i", 0.0896, 0.4471, 0.3407], ["H", "2i", 0.2803, 0.0586, 0.574], ["H", "2i", 0.2965, 0.1424, 0.4436], ["H", "2i", 0.3269, 0.4196, 0.3812], ["H", "2i", 0.3559, 0.7044, 0.3261], ["H", "2i", 0.3714, 0.8672, 0.4343], ["O", "2i", 0.2915, 0.31, 0.5775], ["O", "2i", 0.3206, 0.6276, 0.4821], ["I", "2i", 0.165, 0.2113, 0.7802], ["I", "2i", 0.4114, 0.7765, 0.723], ["F", "2i", 0.0563, 0.1921, 0.2056], ["F", "2i", 0.1895, 0.3563, 0.0424], ["F", "2i", 0.2499, 0.6517, 0.9386], ["F", "2i", 0.3188, 0.8198, 0.1498]], "relaxed_in": "r²SCAN+rVV10", "starting_structure": "a measured one from the Crystallography Open Database"}, "ground_state": {"method": "r²SCAN+rVV10", "program": "dft", "energy_above_hull_meV_per_atom": 377, "band_gap_eV": 3.77, "band_gap_with_spin_orbit_eV": 3.75, "magnetic_order": "none"}, "notes_on_the_results": {"notes": ["The valence bands are as high at the zone-boundary point k = (0, 0.5, 0), to within 0.01 eV.", "The remaining notes are on the crystal's structure and ground state.", "Its volume ends 7% smaller than in the measured structure from which it began. The calculation leaves out thermal and zero-point expansion."]}, "run_times": {"this_property": ["HSE06 single point with band energies, 2 runs (52 atoms): 26 s (8 k-points, bands at 2 k-points) and 35 s (12 k-points, bands at 7 k-points) on 32 vCPUs (Intel Xeon).", "HSE06+SOC single point with band energies (52 atoms, 8 k-points, bands at 2 k-points): 3.4 min on 32 vCPUs (Intel Xeon).", "Together these used 2.4 vCPU-hours."]}}